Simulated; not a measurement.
{"formula": "MnNb3Se6", "space_group": "P6_322", "property": "vacancy", "of": {"defect": "Mn vacancy", "charge": 0}, "method": {"name": "r²SCAN supercell, relaxed in a fixed cell", "program": "dft", "known_error": "In 25 pure metals the vacancy's energy was 0.3 eV from the measured one on average and up to 1.1 eV off; no alloy or metallic compound was checked, and of magnetic compounds only two oxides, whose O vacancies were 0.3 and 0.9 eV too high."}, "notes": ["It is in a ferromagnetic supercell of 60 atoms that repeats every 10.5 Å.", "In the compound the chemical potential of Mn is at most its element's, and wherever it is lower, the vacancy costs less by as much.", "The remaining notes are on the crystal's structure and ground state.", "Without a U, r²SCAN can turn an insulating sulfide or selenide with moments into a metal, as r²SCAN did GaV₄S₈ in our tests, though most such metals had no gap in HSE06 either.", "r²SCAN can give a metal moments that are too large, or that the real one lacks, and can choose the wrong order."], "structure": {"cell": {"a": 6.076, "c": 13.158}, "sites": [["Mn", "2c", "1/3", "2/3", 0.25], ["Nb", "2a", 0, 0, 0], ["Nb", "4f", "1/3", "2/3", 0.0008], ["Se", "12i", 0.006, 0.3337, 0.8744]], "relaxed_in": "r²SCAN", "starting_structure": "a calculated one from the Materials Cloud three-dimensional crystals database, as copied in the data set Massive Atomic Diversity"}, "values": {"formation_energy_with_its_atom_put_in_its_element_eV": 1.34, "the_same_with_no_atom_moved_eV": 1.49, "element_as": "antiferromagnetic δ-Mn (space group Im-3m, lower in r²SCAN than its usual form)", "change_of_net_moment_muB": -6.5}, "ground_state": {"method": "r²SCAN", "program": "dft", "energy_above_hull_meV_per_atom": 0, "magnetic_order": "ferromagnetic"}, "notes_on_the_results": {"notes": ["Relaxing moves the nearest atoms: 6 Se by 0.05 Å inwards.", "A learned potential (PET-OMat) gave DFT its first guess, and found no other low minimum by pushing the atoms around this vacancy."]}, "run_times": {"this_property": ["The learned potential PET-OMat, relaxations of a supercell with a vacancy (59 atoms, 1 defect position): 33 s on 16 vCPUs (Intel Xeon).", "r²SCAN relaxation in a fixed cell, 2 runs (16 k-points, spin-polarised): 1.7 min (60 atoms, 5 steps) and 2.0 min (59 atoms, 7 steps) on 16 vCPUs (AMD EPYC).", "r²SCAN single point, 3 runs (spin-polarised): from 2.0 min (59 atoms, 16 k-points) to 6.5 min (59 atoms, 144 k-points) on 16 vCPUs (AMD EPYC), summing to 12 min.", "r²SCAN single point (20 atoms, 48 k-points, spin-polarised): 58 s on 4 vCPUs (AMD EPYC).", "Together these used 4.5 vCPU-hours.", "Its runs, timed or not, include those on the perfect crystal, but not any shared ones behind its element's energy."]}}